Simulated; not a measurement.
{"film": "Mo", "face": "Mo(321)", "precursor": "Mo(PhEt)2", "co_reactants": ["NH3"], "abbreviations": {"PhEt": "ethylbenzene, C8H10"}, "about": "A calculated cycle of thermal atomic layer deposition (ALD), in growth on one face of the film itself, so it says nothing of nucleation on another material. Its values are calculated, and use a measurement only where they say so. The precursor and the process may never have been tried, and volatility wasn't calculated. * marks an adsorbed species, (g) a gas and (s) a solid. Formulas show which atoms are joined, and no multiple bonds.", "caveat": "In rev-vdW-DF2's tests of this slab with Cl, CO and an adatom, a finer k-mesh than the energies' moved an energy of adsorption by up to 0.02 eV (0.9%), a wider cell (where the site was the same) by 0.010 eV (0.5%), and more held layers by 0.007 eV (0.4%), where the percentages are of those energies' mean size.", "series": ["Thermal ALD on Mo(321) with NH3, in which the metal's precursor changes", "Thermal ALD on Mo(321) from Mo(PhEt)2, in which the co-reactant changes", "Thermal ALD from Mo(PhEt)2 and NH3, in which the film or its face changes"], "conditions": "Mo(PhEt)2 at 10 Pa for 2 s, then NH3 at 100 Pa for 10 s, each followed by 5 s in vacuum.", "method": {"slab": "The slab was cut from the crystal at rev-vdW-DF2's lattice (a = 3.149 Å), and is 8.2 Å thick, with its lowest 45% of atoms held. It has narrow (110) terraces, between close-packed steps.", "dft": "Plane-wave PAW DFT in our DFT code. Each adsorbed fragment and each step was calculated alone on a slab about 11 to 14 Å wide. Learned potentials proposed poses and paths, and rev-vdW-DF2 gave the structures and the adsorbates' harmonic vibrations. r²SCAN+rVV10, optB88-vdW and RPBE are single points on those. optB88-vdW is close kin to rev-vdW-DF2, so their agreement shows little. RPBE has no dispersion, and can leave a molecule unbound on those structures, which acts as a false barrier to its landing, so its kinetics means little for bulky precursors.", "network": "The steps were listed by rule: the loss of each ligand, the scissions of small fragments, chosen transfers of H and of ligands, and the ways to volatile products. A step outside that list may be faster. A metal complex or silane that any of our cycles doses is taken only in the pose in which it lands, even where a step makes it on the face. Some have a form that is lower by 0.2 to about 2 eV, so such a step can be far too slow. A larger ligand breaks down only by the one or two routes that a rough search with the learned potential PET-MAD found easiest, and takes H in one order. That choice matters: for one Ru precursor, adding other cycles' carbon fragments cut the growth 7 to 600 times, and the precursor's own deposition thousands of times.", "rates": "Harmonic transition-state theory, on the adsorbates' own modes less a saddle's lowest, with those under 50 cm⁻¹ raised to that, and ideal gases with their full entropy. There's no tunnelling, and equivalent paths count once. Diffusion and a molecule's landing in its adsorbed state are assumed to have no barrier. An atom joins or leaves a solid, with no barrier, as a bare adatom. On a flat face a lone one usually lies well above the solid, so the last ligand may leave more easily at a real step or island. A metal atom can also do so with one of the face's O, as at a kink, and in a further run with one halogen. Either can give etching, which may or may not be real. Where DFT's layers of a compound film's own elements, or of Al or Zn, gather into islands, atoms also pass straight between those and the solids, which can speed etching as well as growth, though a step's values are a lone adatom's. Other atoms first have to leave theirs.", "simulation": "Our own mean-field rate equations, with 15 sites a nm² and nothing fitted to measurements, ran from the clean face for up to 100 cycles. Residues can go on building up for thousands, so even a growth that isn't marked as still changing may later fall, or stop. By-products never return, one with a metal, Si or B but no C or H leaves no faster than its vapour pressure in that functional allows (where it isn't also a reactant, and the calculated solids and 100 Pa of O2 can make it up; RPBE's is often many powers of ten above the others', and can give false etching), and the face keeps its structure. In a cycle, residues stay on top and block the face, and a solid that their chemical potentials favour is only noted. The precursor was also run by itself, on the steps that all its cycles on this face share, and once more with its metal's carbides, nitrides, oxides and phosphides free to grow and one atomic layer of the film within reach. Any carbon of its own can also become graphite, with no barrier, in a third such run, and in no other. In those three its own O, and its N except on a nitride, are crowded as its other fragments are. No other solid has a surface of its own, so the model can miss the growth of an oxide that ends a real window. The cycles ended sooner only where they repeated exactly, or were very slow to integrate. Any others are marked as still changing if their deposit varied by over 5% plus 0.005 atoms a nm² in the last 30, unless they swing. A swing's mean can depend on the time steps. Bare foreign adatoms that are under 1e-20 a site name no solid, unless the face also holds islands of them, or bare carbon chains.", "crowding": "A fragment's binding weakens as in DFT's layers of it, or of one with the same two or more atoms other than H, and steeply beyond the densest, which a small cell can make too sharp for a large ligand. Any other, and NH3, is raised by the layer's spreading pressure times its van der Waals footprint, and if it's volatile by at most its binding. Any attraction in DFT's layers is left out, unless single atoms gather into islands. A gas with a calculated vapour pressure counts as volatile above 1e-4 Pa, a sharp switch that can itself start or stop the growth. Only this cycle's own layers lend their curves, so another cycle on this face may crowd the same fragment differently. A molecule that may lie on top of the layer takes almost no room, so one that evaporates slowly can pile up past a layer. A metal complex's saddle is raised as its reactants are, and any other by the mean of its two sides. There are no hydrogen bonds between unlike species, so NH3 and H2O are hindered too much. In 5678 of our rev-vdW-DF2 calculations of a fragment or a saddle in a layer of another, made after this rule was chosen, the mean rise was 0.52 eV, and 0.80 eV by this rule, whose mean error was 0.50 eV (77% of the rises' mean size). 40% of those layers were of O, CO, Cl or F, and 75% on pure metals. A full layer can jam, since a step's products need their whole size in it, which can give a false lack of growth. Growth can be very sensitive to those sizes: making one residue 7% smaller cut one cycle's a hundredfold, and giving fragments that differ only in H their own sizes, in place of one, moved some onsets by over 200 K, in several functionals alike. The model also assumes that H crowds only H, that bare metal atoms crowd only each other, that a co-reactant's own O, N, halogen, Si, B, Al or Zn species crowd only each other (but for O beside a halide or oxide precursor), and that all the rest crowd each other. In DFT's layers those groups do crowd each other. The assumption stands in for a real layer's defects and for reactions on top of it, so the groups' amounts can add up to more than a real face holds. One further run has a single group. Where a layer was calculated in two cells, and its lone fragment binds more strongly in the wider one than in the narrower, that gain is left out, as is any smaller repulsion."}, "checks_against_measurements": ["This model missed our pass mark against published processes (70% of each outcome right, and temperatures within 50 K, better than guessing their median and 75% in order). So did an earlier version, whose cases guided its changes. It ran at its own doses, on flat faces, and is fitted to no case, but wasn't built blind to any. Growth counted, self-limited or not, at any temperature that the paper tried, unless one foreign solid stayed favoured. The figures are rev-vdW-DF2's. Its new cases are too few for a pass. Of 6 processes that grew the metal, it grew it in 3, but all of those are just old cases with one more dose. In 6 that grew an oxide or a nitride, it grew no metal, but nothing else either. For 7 precursors, its temperatures of decomposition were a mean 219 K from the published ones (42% of the absolute temperature; +162 K with its sign), or 120 K (23%; +40 K) if their carbon can become graphite, against 85 K for guessing their median. Many of the published ones are only upper bounds, and one is disputed. On the old cases, which are no test of the changes, it grew the metal in 19 of the 24 that did (RPBE in 4, and rev-vdW-DF2 in 2 if every adsorbate crowds every other), and wrongly in 3 of the 11 that didn't. It was off by 78 K (16%; +58 K) in 18 lowest reported temperatures of growth, against 47 K for guessing, and by 267 K (50%; +255 K) in 8 of decomposition, or 126 K (24%; +37 K) with graphite, against 86 K. Temperatures outside 50 to 650 °C count as those ends, and without graphite 9 of the 15 precursors didn't decompose below 650 °C. Most of the processes that grew the metal burn the ligands of Ru, Rh or Ir, and none confirms the model's growth from a chloride, or of a silicide or an aluminide.", "Against the tabulated enthalpies of 26 whole reactions of 12 precursors (halides, carbonyls and RuO₄), for each molecule of precursor, the mean absolute error was 1.57 eV (47% of the mean size) in rev-vdW-DF2, 1.59 (47%) in r²SCAN+rVV10, 1.94 (57%) in optB88-vdW and 1.76 (52%) in RPBE. Every one was too far uphill in every method, so the methods' spread doesn't show this error. VASP repeated three of them in all but RPBE, and was a further 0.05 to 0.36 eV uphill (2% to 13% of the error). In rev-vdW-DF2, 93 differences between them of over 0.3 eV (5.1 on average) were 15% off, and 95% had the right sign. So rev-vdW-DF2 missed our pass mark (0.5 eV and 15%). For 3 that burn two precursors' ligands, the mean absolute error was 5.53 eV (8.9% of the mean size) in rev-vdW-DF2, 4.46 (7.1%) in r²SCAN+rVV10, 5.67 (9.1%) in optB88-vdW and 4.88 (7.8%) in RPBE. So rev-vdW-DF2 missed our pass mark (the same).", "Against 15 barriers of small molecules on Ru, Rh, Ir and NiAl, derived from measurements (three are those of functionals that match molecular beams, one of them RPBE), the mean absolute error was 0.41 eV (46% of the mean size) in rev-vdW-DF2, 0.50 (55%) in r²SCAN+rVV10, 0.35 (39%) in optB88-vdW and 0.16 (18%) in RPBE. On average rev-vdW-DF2 put the 7 from the gas 0.56 eV (77%) too low, the 5 splittings on the surface 0.29 eV (31%) too low and the 3 recombinations 0.28 eV (22%) too high. In rev-vdW-DF2, 29 differences between them of over 0.2 eV (0.87 on average) were 58% off, and 86% had the right sign. So rev-vdW-DF2 missed our pass mark (0.2 eV and 25%, with differences under 50% off and 85% right in sign). RPBE met it. Trends between faces are barely tested. No measured case had a halogen, a precursor or a large ligand, or was on Mo or a silicide.", "Against 9 binding energies of H, O and small molecules on Ru, Rh and Ir, derived from measurements, the mean absolute error was 0.33 eV (29% of the mean size) in rev-vdW-DF2, 0.49 (43%) in r²SCAN+rVV10, 0.33 (29%) in optB88-vdW and 0.29 (25%) in RPBE. In rev-vdW-DF2, all of them were too strong. RPBE's error is mostly that of NH₃ and two alkanes, which it binds too weakly or not at all. In rev-vdW-DF2, 7 differences between them of over 0.2 eV (0.61 on average) were 25% off, and 100% had the right sign. So rev-vdW-DF2 missed our pass mark (0.2 eV and 25%, with differences under 50% off and 85% right in sign). Trends between faces are barely tested. No measured case had a halogen, a precursor or a large ligand, or was on Mo or a compound."], "this_network": {"fragments": 54, "steps": {"with a saddle": 71, "with no saddle on their lowest proposed path": 1, "with an estimated top": 1}, "layers": 12}, "how_steps_are_given": "Each functional's list is the reaction energy and the barrier (electronic, in eV), and log10 of the rate constant per second at 200, 300 and 400 °C. All are for the bare face, and count from reactants that lie apart, so crowding changes them. A rate is the constant times each reactant's coverage, and a landing's is for one site at its dose's pressure. The bonds and the prefactor are rev-vdW-DF2's, and the prefactor goes with the electronic barrier at 300 °C. The lists of fastest steps rank only scissions, chosen transfers and desorption, and not additions or most other reverse steps, which may be faster.", "cycle": {"simulation": "rev-vdW-DF2's at 550 °C", "outcome": "self-limited growth, with solid MoC favoured", "its last cycle's balance for each Mo atom, to two figures, without traces but with side reactions, which an endless supply of gas can make huge": "Mo(PhEt)2(g) + 49000 NH3(g) → Mo(s) + 0.63 PhEt(g) + 1.4 cyclo[C(CHCH2)CHCHCHCHCH](g) + 0.049 HCN(g) + 73000 H2(g) + 24000 N2(g)", "route": "One closed route along that cycle's net flows, for one unit of Mo. Others run beside it, so its net reaction needn't be the balance. On balance this route takes up no NH3.", "net": {"reaction": "Mo(PhEt)2(g) → Mo(s) + 2 cyclo[C(CHCH2)CHCHCHCHCH](g) + 2 H2(g)", "electronic energy, and free energy at 200, 300 and 400 °C with each gas at 1 bar, in eV": {"rev-vdW-DF2": [1.46, -1.24, -1.72, -2.19], "r²SCAN+rVV10": [1.77, -0.93, -1.41, -1.88], "optB88-vdW": [1.3, -1.4, -2.35], "RPBE": [0.83, -1.88, -2.35, -2.82]}, "by_other_methods": {"about": "Enthalpy at 298 K, partly from measurement. The gases and the solid's free atoms are in each method, in Gaussians, with rev-vdW-DF2's vibrations. The atoms condense by their elements' measured enthalpies of sublimation (CRC Handbook, 2000), and a compound forms from its elements in rev-vdW-DF2. It has no spin–orbit coupling, whose lowering of a heavy atom would put deposition further downhill. No rate or simulation uses it. Against the tabulated enthalpies of 12 reductions of gaseous halides and oxides by H₂, the mean absolute error was 0.46 eV (20% of the mean size) in ωB97M-V, 0.55 (23%) in ωB97M(2) and 0.35 (15%) in CCSD(T). So ωB97M-V missed our pass mark (0.5 eV and 15%). On the 26 reactions by which the slabs' methods were checked, the mean absolute error was 0.72 eV (21% of the mean size) in ωB97M-V, 0.85 (25%) in ωB97M(2) and 0.32 (9.4%) in CCSD(T). On the 3 that burn ligands, the mean absolute error was 1.68 eV (2.7% of the mean size) in ωB97M-V, 1.68 (2.7%) in ωB97M(2) and 0.32 (2.1%) in CCSD(T) (on the 1 that gave a value). No scored case had Rh or Ir.", "enthalpy_at_25_°C_eV": {"CCSD(T)": 1.08, "ωB97M-V": 0.65, "ωB97M(2)": 1.57}}}, "doses": [{"dose": "Mo(PhEt)2", "sum": "Mo(PhEt)2(g) → Mo(s) + 2 cyclo[C(CHCH2)CHCHCHCHCH](g) + 2 H2(g)", "steps": [{"step": "Mo(PhEt)2(g) → Mo(PhEt)2*", "rev-vdW-DF2": [-5.75, 0.0, 3.7, 3.6, 3.6], "r²SCAN+rVV10": [-6.38, 0.0, 3.7, 3.6, 3.6], "optB88-vdW": [-5.53, 0.0, 3.7, 3.6, 3.6], "RPBE": [-2.89, 0.0, 3.7, 3.6, 3.6]}, {"step": "Mo(PhEt)2* → Mo(cyclo[C(CHCH3)CHCHCHCHCH])(PhEt)* + H*", "rev-vdW-DF2": [-0.76, 0.42, 9.4, 9.9, 10.3], "r²SCAN+rVV10": [-0.94, 0.43, 9.2, 9.8, 10.2], "optB88-vdW": [-0.68, 0.51, 8.4, 9.1, 9.6], "RPBE": [-0.1, 0.77, 5.7, 6.8, 7.7], "bonds_at_the_saddle": "C–H 1.57 Å", "log10_prefactor": 13.6}, {"step": "Mo(cyclo[C(CHCH3)CHCHCHCHCH])(PhEt)* → Mo(PhEt)* + cyclo[C(CHCH3)CHCHCHCHCH]*", "note": "Its top isn't a converged saddle, but is held where a learned potential's was.", "rev-vdW-DF2": [-0.65, -6.1, -2.7, -0.2], "r²SCAN+rVV10": [-0.71, 1.96, -7.0, -3.4, -0.9], "optB88-vdW": [-0.6, 1.79, -5.3, -1.9, 0.4], "RPBE": [-0.79, 1.77, -5.1, -1.8, 0.5], "log10_prefactor": 13.8}, {"step": "Mo(PhEt)* → Mo(cyclo[C(CHCH3)CHCHCHCHCH])* + H*", "rev-vdW-DF2": [-0.58, 0.34, 10.0, 10.6, 11.0], "r²SCAN+rVV10": [-0.63, 0.43, 9.1, 9.8, 10.4], "optB88-vdW": [-0.69, 0.27, 10.7, 11.2, 11.5], "RPBE": [-0.88, 0.1, 12.5, 12.7, 12.8], "bonds_at_the_saddle": "C–H 1.49 Å", "log10_prefactor": 13.6}, {"step": "Mo(cyclo[C(CHCH3)CHCHCHCHCH])* → Mo* + cyclo[C(CHCH3)CHCHCHCHCH]*", "note": "Its lowest proposed path had no saddle. Any further barrier is the height of a pose on that path over the lowest one.", "rev-vdW-DF2": [-0.19, 10.9, 11.2, 11.4], "r²SCAN+rVV10": [-0.25, 0.2, 11.1, 11.4, 11.6], "optB88-vdW": [-0.11, 0.29, 10.2, 10.6, 10.9], "RPBE": [0.05, 0.45, 8.4, 9.2, 9.7], "log10_prefactor": 13.1}, {"step": "cyclo[C(CHCH3)CHCHCHCHCH]* → cyclo[C(CHCH2)CHCHCHCHCH]* + H*", "times": "2", "rev-vdW-DF2": [-0.49, 0.36, 10.1, 10.5, 10.9], "r²SCAN+rVV10": [-0.61, 0.34, 10.3, 10.7, 11.0], "optB88-vdW": [-0.43, 0.42, 9.4, 10.0, 10.4], "RPBE": [-0.31, 0.41, 9.5, 10.1, 10.5], "bonds_at_the_saddle": "C–H 1.48 Å", "log10_prefactor": 13.7}, {"step": "cyclo[C(CHCH2)CHCHCHCHCH]* → cyclo[C(CHCH2)CHCHCHCHCH](g)", "times": "2", "rev-vdW-DF2": [3.92, 3.92, -22.8, -15.4, -10.2], "r²SCAN+rVV10": [4.44, 4.44, -28.4, -20.0, -14.1], "optB88-vdW": [3.63, 3.63, -19.6, -12.8, -8.0], "RPBE": [1.91, 1.91, -1.4, 2.3, 4.9], "log10_prefactor": 19.1}, {"step": "2 H* → H2*", "times": "2", "rev-vdW-DF2": [1.09, 1.13, 1.6, 3.8, 5.3], "r²SCAN+rVV10": [1.22, 1.23, 0.1, 2.6, 4.3], "optB88-vdW": [1.1, 1.15, 1.4, 3.6, 5.1], "RPBE": [1.1, 1.13, 1.5, 3.7, 5.2], "bonds_at_the_saddle": "H–H 1.11 Å", "log10_prefactor": 13.7}, {"step": "H2* → H2(g)", "times": "2", "rev-vdW-DF2": [0.44, 0.44, 10.3, 11.0, 11.5], "r²SCAN+rVV10": [0.57, 0.57, 8.9, 9.9, 10.5], "optB88-vdW": [0.41, 0.41, 10.6, 11.3, 11.8], "RPBE": [0.27, 0.27, 12.1, 12.5, 12.8], "log10_prefactor": 14.9}, {"step": "Mo* → Mo(s)", "reaction_energy_eV": {"rev-vdW-DF2": -0.52, "r²SCAN+rVV10": -0.58, "optB88-vdW": -0.5, "RPBE": -0.5}}]}]}, "competing_reactions": {"fastest_steps_of_each_reactant_and_ligand": {"Mo(PhEt)2*": [{"step": "Mo(PhEt)2* → Mo(PhEt)* + PhEt*", "rev-vdW-DF2": [-0.47, 0.33, 9.3, 10.0, 10.4], "r²SCAN+rVV10": [-0.58, 0.38, 8.8, 9.6, 10.1], "optB88-vdW": [-0.36, 0.26, 10.0, 10.6, 10.9], "RPBE": [-0.09, 0.27, 9.9, 10.5, 10.9], "bonds_at_the_saddle": "Mo–C 3.25 Å", "log10_prefactor": 12.9}, {"step": "Mo(PhEt)2* → Mo(cyclo[C(CHCH3)CHCHCHCHCH])(PhEt)* + H*", "values": "as above"}, {"step": "Mo(PhEt)2* → Mo(PhEt)2(g)", "rev-vdW-DF2": [5.75, 5.75, -44.2, -33.4, -25.8], "r²SCAN+rVV10": [6.38, 6.38, -50.9, -38.9, -30.5], "optB88-vdW": [5.53, 5.53, -41.9, -31.5, -24.2], "RPBE": [2.89, 2.89, -13.7, -8.2, -4.4], "log10_prefactor": 17.2}], "NH3*": [{"step": "NH3* + N* → NH2* + NH*", "rev-vdW-DF2": [-1.04, 0.44, 8.8, 9.3, 9.7], "r²SCAN+rVV10": [-1.16, 0.51, 8.0, 8.6, 9.1], "optB88-vdW": [-1.04, 0.46, 8.6, 9.1, 9.6], "RPBE": [-0.95, 0.64, 6.7, 7.6, 8.2], "bonds_at_the_saddle": "N–H 1.26 Å, N–H 1.36 Å", "log10_prefactor": 13.2}, {"step": "NH3* → NH2* + H*", "rev-vdW-DF2": [-1.3, 0.65, 6.8, 7.7, 8.4], "r²SCAN+rVV10": [-1.47, 0.62, 7.0, 7.9, 8.5], "optB88-vdW": [-1.31, 0.68, 6.4, 7.4, 8.1], "RPBE": [-1.24, 0.74, 5.8, 6.9, 7.6], "bonds_at_the_saddle": "N–H 1.37 Å", "log10_prefactor": 13.4}, {"step": "NH3* → NH3(g)", "rev-vdW-DF2": [1.19, 1.19, 3.4, 5.4, 6.7], "r²SCAN+rVV10": [1.3, 1.3, 2.2, 4.4, 5.9], "optB88-vdW": [1.19, 1.19, 3.4, 5.3, 6.7], "RPBE": [0.76, 0.76, 7.9, 9.1, 9.9], "log10_prefactor": 15.8}], "PhEt*": [{"step": "PhEt* → cyclo[C(CHCH3)CHCHCHCHCH]* + H*", "rev-vdW-DF2": [-0.94, 0.18, 11.9, 12.1, 12.3], "r²SCAN+rVV10": [-1.07, 0.19, 11.8, 12.0, 12.2], "optB88-vdW": [-0.92, 0.19, 11.9, 12.1, 12.2], "RPBE": [-0.8, 0.29, 10.8, 11.2, 11.5], "bonds_at_the_saddle": "C–H 1.44 Å", "log10_prefactor": 13.7}, {"step": "PhEt* → PhEt(g)", "rev-vdW-DF2": [2.62, 2.62, -10.0, -5.0, -1.6], "r²SCAN+rVV10": [3.01, 3.01, -14.1, -8.4, -4.5], "optB88-vdW": [2.41, 2.41, -7.8, -3.2, 0.0], "RPBE": [0.84, 0.84, 9.0, 10.7, 11.8], "log10_prefactor": 18.0}]}, "the_precursor_alone": {"about": "One dose and purge of the precursor on the clean face at 400 °C, in rev-vdW-DF2's simulation.", "gases_given_off_less_taken_up_per_nm2": {"H2(g)": 7.8, "Mo(PhEt)2(g)": -0.78}, "left_on_each_nm2": {"C2*": 5.0, "C*": 2.4}, "one_of_its_routes": "Mo(PhEt)2(g) → Mo(s) + 10 H2(g) + 8 C2*", "steps": [{"step": "Mo(PhEt)2(g) → Mo(PhEt)2*", "values": "as above"}, {"step": "Mo(PhEt)2* → Mo(PhEt)* + PhEt*", "values": "as above"}, {"step": "Mo(PhEt)* → Mo(cyclo[C(CHCH3)CHCHCHCHCH])* + H*", "values": "as above"}, {"step": "Mo(cyclo[C(CHCH3)CHCHCHCHCH])* → Mo* + cyclo[C(CHCH3)CHCHCHCHCH]*", "values": "as above"}, {"step": "PhEt* → cyclo[C(CHCH3)CHCHCHCHCH]* + H*", "values": "as above"}, {"step": "cyclo[C(CHCH3)CHCHCHCHCH]* → cyclo[C(CHCH2)CHCHCHCHCH]* + H*", "times": "2", "values": "as above"}, {"step": "cyclo[C(CHCH2)CHCHCHCHCH]* → cyclo[C(CHCH)CHCHCHCHCH]* + H*", "times": "2", "rev-vdW-DF2": [-0.24, 0.84, 6.2, 7.5, 8.4], "r²SCAN+rVV10": [-0.31, 0.88, 5.8, 7.2, 8.1], "optB88-vdW": [-0.19, 0.97, 4.9, 6.4, 7.4], "RPBE": [-0.16, 1.17, 2.8, 4.6, 5.9], "bonds_at_the_saddle": "C–H 1.72 Å", "log10_prefactor": 14.9}, {"step": "cyclo[C(CHCH)CHCHCHCHCH]* → cyclo[C(CHCH)CCHCHCHCH]* + H*", "times": "2", "rev-vdW-DF2": [-0.2, 0.78, 6.3, 7.4, 8.2], "r²SCAN+rVV10": [-0.21, 0.84, 5.6, 6.9, 7.8], "optB88-vdW": [-0.09, 0.94, 4.6, 6.0, 7.0], "RPBE": [0.13, 1.14, 2.4, 4.3, 5.6], "bonds_at_the_saddle": "C–H 1.62 Å", "log10_prefactor": 14.3}, {"step": "cyclo[C(CHCH)CCHCHCHCH]* → cyclo[C(CHCH)CCCHCHCH]* + H*", "times": "2", "rev-vdW-DF2": [-0.97, 0.15, 12.4, 12.6, 12.7], "r²SCAN+rVV10": [-1.05, 0.16, 12.4, 12.5, 12.7], "optB88-vdW": [-0.99, 0.18, 12.1, 12.3, 12.5], "RPBE": [-1.05, 0.16, 12.4, 12.6, 12.7], "bonds_at_the_saddle": "C–H 1.44 Å", "log10_prefactor": 13.9}, {"step": "cyclo[C(CHCH)CCCHCHCH]* → cyclo[C(CHC)CCCHCHCH]* + H*", "times": "2", "rev-vdW-DF2": [-0.5, 0.44, 9.8, 10.4, 10.9], "r²SCAN+rVV10": [-0.57, 0.49, 9.3, 10.0, 10.6], "optB88-vdW": [-0.52, 0.46, 9.6, 10.3, 10.8], "RPBE": [-0.54, 0.47, 9.5, 10.2, 10.7], "bonds_at_the_saddle": "C–H 1.68 Å", "log10_prefactor": 14.3}, {"step": "cyclo[C(CHC)CCCHCHCH]* → cyclo[C(CC)CCCHCHCH]* + H*", "times": "2", "rev-vdW-DF2": [-0.19, 1.03, 3.6, 5.3, 6.5], "r²SCAN+rVV10": [-0.28, 1.06, 3.2, 5.0, 6.2], "optB88-vdW": [-0.2, 1.04, 3.4, 5.2, 6.4], "RPBE": [-0.18, 1.07, 3.0, 4.9, 6.1], "bonds_at_the_saddle": "C–H 1.68 Å", "log10_prefactor": 14.3}, {"step": "cyclo[C(CC)CCCHCHCH]* → CCHCHCHC(C)CC*", "times": "2", "rev-vdW-DF2": [0.15, 0.88, 4.9, 6.4, 7.5], "r²SCAN+rVV10": [0.03, 0.86, 5.1, 6.6, 7.7], "optB88-vdW": [0.21, 0.97, 4.0, 5.7, 6.9], "RPBE": [0.88, 4.9, 6.4, 7.5], "bonds_at_the_saddle": "C–C 2.07 Å", "log10_prefactor": 14.2}, {"step": "CCHCHCHC(C)CC* → CCHCHCHCC* + C2*", "times": "2", "rev-vdW-DF2": [-0.79, 0.34, 9.9, 10.5, 11.0], "r²SCAN+rVV10": [-0.86, 0.36, 9.7, 10.3, 10.8], "optB88-vdW": [-0.79, 0.35, 9.8, 10.4, 10.9], "RPBE": [-0.87, 0.34, 9.8, 10.5, 10.9], "bonds_at_the_saddle": "C–C 1.95 Å", "log10_prefactor": 13.5}, {"step": "CCHCHCHCC* → CCCHCHCC* + H*", "times": "2", "rev-vdW-DF2": [-0.13, 0.95, 4.9, 6.4, 7.4], "r²SCAN+rVV10": [-0.28, 1.01, 4.2, 5.8, 7.0], "optB88-vdW": [-0.16, 1.0, 4.4, 5.9, 7.1], "RPBE": [-0.32, 1.06, 3.7, 5.4, 6.6], "bonds_at_the_saddle": "C–H 1.71 Å", "log10_prefactor": 14.7}, {"step": "CCCHCHCC* → CCCHCCC* + H*", "times": "2", "rev-vdW-DF2": [0.08, 1.0, 3.7, 5.3, 6.5], "r²SCAN+rVV10": [0.0, 1.02, 3.5, 5.2, 6.3], "optB88-vdW": [0.1, 1.1, 2.7, 4.5, 5.7], "RPBE": [0.23, 1.23, 1.3, 3.4, 4.8], "bonds_at_the_saddle": "C–H 1.52 Å", "log10_prefactor": 14.2}, {"step": "CCCHCCC* → CHCCC* + C2*", "times": "2", "rev-vdW-DF2": [-0.64, 0.66, 7.1, 8.1, 8.9], "r²SCAN+rVV10": [-0.7, 0.68, 6.9, 8.0, 8.8], "optB88-vdW": [-0.49, 0.84, 5.2, 6.6, 7.6], "RPBE": [-0.47, 0.85, 5.1, 6.5, 7.5], "bonds_at_the_saddle": "C–C 1.93 Å", "log10_prefactor": 14.0}, {"step": "CHCCC* → CHC* + C2*", "times": "2", "rev-vdW-DF2": [-0.75, 0.38, 9.3, 10.0, 10.5], "r²SCAN+rVV10": [-0.92, 0.38, 9.3, 10.0, 10.5], "optB88-vdW": [-0.83, 0.37, 9.4, 10.1, 10.5], "RPBE": [-0.84, 0.39, 9.2, 9.9, 10.4], "bonds_at_the_saddle": "C–C 1.95 Å", "log10_prefactor": 13.3}, {"step": "CHC* → C2* + H*", "times": "2", "rev-vdW-DF2": [-0.21, 0.73, 6.6, 7.7, 8.6], "r²SCAN+rVV10": [-0.31, 0.73, 6.5, 7.7, 8.5], "optB88-vdW": [-0.24, 0.76, 6.2, 7.4, 8.3], "RPBE": [-0.24, 0.77, 6.1, 7.3, 8.2], "bonds_at_the_saddle": "C–H 1.43 Å", "log10_prefactor": 14.1}, {"step": "2 H* → H2*", "times": "10", "values": "as above"}, {"step": "H2* → H2(g)", "times": "10", "values": "as above"}, {"step": "Mo* → Mo(s)", "values": "as above"}]}, "by_thermodynamics": {"about": "Each reactant's most favourable overall reaction by itself or with the film, whatever its rate, among the calculated solids and this network's gases, by rev-vdW-DF2's free energy at 300 °C.", "Mo(PhEt)2": {"reaction": "31 Mo(s) + Mo(PhEt)2(g) → 16 Mo2C(s) + 10 H2(g)", "electronic energy, and free energy at 200, 300 and 400 °C with each gas at 1 bar, in eV": {"rev-vdW-DF2": [-8.81, -16.41, -17.45, -18.54], "r²SCAN+rVV10": [-7.02, -14.62, -15.66, -16.75], "optB88-vdW": [-8.04, -15.63, -16.67, -17.76], "RPBE": [-4.61, -12.21, -13.25, -14.34]}, "agreement": "The functionals agree on the sign at 300 °C, where they differ by up to 4.20 eV, or 27% of its mean size."}, "NH3": {"reaction": "2 Mo(s) + NH3(g) → Mo2N(s) + 3/2 H2(g)", "electronic energy, and free energy at 200, 300 and 400 °C with each gas at 1 bar, in eV": {"rev-vdW-DF2": [-0.29, -0.78, -0.82, -0.86], "r²SCAN+rVV10": [-0.12, -0.61, -0.64, -0.69], "optB88-vdW": [-0.35, -0.84, -0.88, -0.92], "RPBE": [0.37, -0.12, -0.16, -0.2]}, "agreement": "The functionals agree on the sign at 300 °C, where they differ by up to 0.72 eV, or 115% of its mean size."}}, "decomposition_in_the_gas": {"method": "Single points in Gaussian bases in our DFT code, on PBE0-D3(BJ) structures, for the single steps that a search with the learned potential OrbMol-v2 found likeliest. Saddles have transition-state theory's rates, and bonds that break without one a ceiling, from rejoining at every collision. The rates are for 10 Pa of the vapour in 100 Pa of N2, and are forward ones alone, so less is lost where the products rejoin. Surfaces, chains and routes of several steps aren't counted, and can be far faster. Against 5 measured rates of silanes' and aluminium alkyls' eliminations at high pressure, the rates were off by a mean factor of 18.1 in ωB97M-V, 19.8 in PBE0-D3(BJ) and 86.0 in r²SCAN-D4. As free-energy barriers, in ωB97M-V, 8 differences between them of over 0.2 eV (0.68 on average) were 29% off, and 100% had the right sign. So ωB97M-V missed our pass mark (tenfold, with differences under 50% off and 85% right in sign). No transition metal's rate was checked, nor the slowing at low pressure. These rates aren't in the simulation.", "Mo(PhEt)2": {"fastest_at_400_°C": "Mo(PhEt)2 → Mo(cyclo[C(CH2)CHCHCHCHCH])(PhEt) + CH3", "log10 of a ceiling on the calculated channels' forward rate per second at 200, 300 and 400 °C": {"ωB97M-V": [-14.9, -8.8, -4.5], "PBE0-D3(BJ)": [-14.3, -8.4, -4.2], "r²SCAN-D4": [-11.4, -6.0, -2.1], "ωB97M(2)": [-17.5, -11.0, -6.4]}}, "NH3": {"fastest_at_400_°C": "NH3 → NH2 + H", "log10 of a ceiling on the calculated channels' forward rate per second at 200, 300 and 400 °C": {"ωB97M-V": [-38.2, -29.6, -23.6], "PBE0-D3(BJ)": [-36.8, -28.6, -22.7], "r²SCAN-D4": [-36.3, -28.1, -22.3], "ωB97M(2)": [-38.4, -29.8, -23.8], "CCSD(T)": [-37.9, -29.4, -23.5]}}}}, "simulated_growth": {"about": "Simulated every 25 °C. Growth is the metal's atoms a nm² in the last cycle, and counts from 0.15. It's unlimited, as in chemical vapour deposition, if it's over 30 or if a dose of the precursor by itself still deposits over a quarter as much after 200 to 1,900 s of it, on the shared steps, which lack any traps or routes that this cycle's add. That deposit may then still be changing, by tenfold or more. What one reactant deposits otherwise is named at about that share, and etching is a net loss of the metal. Such rates assume an endless supply of gas. Self-limited growth needn't be saturated, since the cycle may clear the residues that stop a reactant by itself. A window is where growth is self-limited, the metal's share of the deposit is within 9 at.% of the film's, the precursor doesn't go on depositing with its residues, and no foreign solid is named. One is named only if it's favoured at the end of every dose (in unlimited growth, of the precursor's), among the elements and the incomplete set of compounds, nearly all binary, that were calculated. The face also has to hold over one atom a nm² of each of its foreign elements, even if only in whole ligands, so a solid may be favoured within a window too. Of several, the one that gains most for each of its atoms is named, though another may be more stable. All four functionals put every checked deposition from a halide, a carbonyl or RuO4 too far uphill, by about half of its enthalpy's mean size, so a lack of growth, or etching, may be false even where they agree.", "doubt": "In the model all sites are alike, and each fragment and top has the best place that was found, so on this face every site can act as the step's edge, and the terraces have no paths of their own. As the precursor lands, a ligand already lets go of much of its hold on the metal, so its binding includes that, and its first barriers aren't those of the whole molecule. Whether a search finds such a form is partly chance, and can make similar precursors' binding differ by over 2 eV. The precursor's carbon has no sink in the model's main runs, so any that stays shuts the face, and limits the growth by assumption. A lack of deposition by the precursor alone, or a window's upper end, is therefore no sign that it's stable. Only bare C atoms and chains become graphite, so any other fragments can jam the face, and delay that by over 100 K. Growth counts as self-limited at 525 °C in RPBE, though it's unlimited at a lower temperature. Only thresholds tell the two apart, so it may still rise in step with the dose. Near or below the simulated amounts of C* and N*, DFT's layers rebuild the face or react, so their saturation is unsure, and a real face may go on reacting.", "rev-vdW-DF2": {"°C": [100, 150, 200, 250, 300, 350, 400], "Mo in a cycle": [0, 0, 0, 0, 0, 0, 0], "Mo from the precursor alone, with no sink for its carbon": [0, 0, 0, 0, 0, 0], "Mo from the precursor alone, if its residues can form solids, and its carbon graphite, with no barrier": [0, 0, 2.3, 120000, 120000], "C left in broken ligands by its first dose": [16, 12]}, "r²SCAN+rVV10": {"outcomes": {"50 °C": "no growth of Mo", "75 to 200 °C": "no growth of Mo, with solid MoN favoured", "225 to 250 °C": "no growth of Mo, with solid MoC favoured", "275 to 475 °C": "no growth of Mo, with solid C favoured"}, "°C": [100, 150, 200, 250, 300, 350, 400], "Mo in a cycle": [0, 0, 0, 0, 0, 0, 0], "Mo from the precursor alone, with no sink for its carbon": [0, 0, 0.0057, 0, 0, 0, 0], "Mo from the precursor alone, if its residues can form solids, and its carbon graphite, with no barrier": [0, 0]}, "optB88-vdW": {"outcomes": {"50 to 175 °C": "no growth of Mo, with solid MoN favoured", "200 °C": "no growth of Mo, with solid MoC favoured", "225 to 350 °C": "no growth of Mo, with solid C favoured", "375 to 450 °C": "no growth of Mo, with solid C favoured; the precursor by itself deposits more if its residues can form Mo2C", "475 °C": "no growth of Mo, with solid MoC favoured; the precursor by itself deposits more if its residues can form Mo2C", "500 to 575 °C": "self-limited growth, with solid MoC favoured; the precursor by itself deposits more if its residues can form Mo2C", "600 °C": "self-limited growth, with solid MoC favoured; the precursor by itself deposits more if its residues can form MoC", "625 °C": "self-limited growth, with solid MoC favoured"}, "°C": [100, 150, 200, 250, 300, 350, 400], "Mo in a cycle": [0, 0, 0, 0, 0, 0, 0], "Mo from the precursor alone, with no sink for its carbon": [0, 0.0067, 0, 0, 0, 0, 0], "the same if its residues can form solids": [0, 0.0067, 0, 0, 0, 0], "Mo from the precursor alone, if its residues can form solids, and its carbon graphite, with no barrier": [0, 120000], "still_changing_in_the_last_cycle": "475 °C", "C left in broken ligands by its first dose": [17, 16, 12], "at_400_°C_where_the_cycles_give_no_growth": {"left_on_each_nm2": {"N*": 7.4, "C2*": 3.8, "C*": 3.6}}}, "RPBE": {"outcomes": {"50 °C": "unlimited growth", "75 to 125 °C": "no growth of Mo, with solid Mo2C favoured", "150 to 275 °C": "no growth of Mo, with solid C favoured", "300 to 400 °C": "no growth of Mo, with solid C favoured; the precursor by itself deposits more if its residues can form Mo2C", "425 to 500 °C": "no growth of Mo, with solid Mo2C favoured; the precursor by itself deposits more if its residues can form Mo2C", "525 °C": "self-limited growth, with solid Mo2C favoured; the precursor by itself deposits more if its residues can form Mo2C", "550 to 650 °C": "unlimited growth, with solid Mo2C favoured; the precursor by itself deposits more if its residues can form Mo2C"}, "°C": [100, 150, 200, 250, 300, 350, 400], "Mo in a cycle": [0, 0, 0, 0, 0, 0, 0], "Mo from the precursor alone, with no sink for its carbon": [0, 0, 0, 0, 0, 0, 0], "the same if its residues can form solids": [0, 0, 0, 0, 34000, 68000, 120000], "Mo from the precursor alone, if its residues can form solids, and its carbon graphite, with no barrier": [0, 150000, 140000, 130000, 120000, 0, 120000], "still_changing_in_the_last_cycle": "50 and 525 °C", "earlier_cycles_that_did_grow_where_the_last_doesn't,_if_ten_or_more": {"75 °C": 10}, "C left in broken ligands by its first dose": [15, 15]}}, "one_simulated_cycle": {"about": "Only the largest amounts are given.", "doses": [{"dose": "Mo(PhEt)2", "gases_given_off_less_taken_up": {"H2(g)": 0.23, "cyclo[C(CHCH2)CHCHCHCHCH](g)": 0.23, "PhEt(g)": 0.11, "N2(g)": 0.088}, "left_after_its_purge": {"C*": 5.9, "N*": 5.5, "C2*": 1.9}}, {"dose": "NH3", "gases_given_off_less_taken_up": {"H2(g)": 12000, "NH3(g)": -8100, "N2(g)": 4100, "HCN(g)": 0.0081}, "left_after_its_purge": {"C*": 5.9, "C2*": 1.9}}]}, "simulated_window_up_to_400_°C": {"rev-vdW-DF2": "none", "r²SCAN+rVV10": "none", "optB88-vdW": "none", "RPBE": "none", "agreement": "No functional has one.", "rev-vdW-DF2, if every adsorbate crowds every other": "none"}}